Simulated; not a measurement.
{"formula": "CaCu9In2", "space_group": "R-3m", "property": "Bader charges", "method": {"name": "r²SCAN, with Bader's analysis of the density", "program": "our DFT code", "known_error": "In our tests on over 100 crystals, our DFT code's and VASP's mean charges of an element differed by 0.01 e in the median, and by about 0.3 e at most, in perchlorates, where our DFT code's match a calculation with all the electrons."}, "notes": ["Sites are numbered by element in the order of the structure's list, and are given only where an element's atoms differ by 0.05 e or more.", "A Bader charge is not an oxidation state: in a salt it's usually smaller, and in an alloy it also counts how the atoms share the space.", "Our own script averages the atoms' charges, and gives any maximum of the density on a bond between two like atoms of a non-metal or metalloid to those atoms.", "Electrons between the atoms, as in an electride, count as an atom's unless the density has a maximum there."], "structure": {"cell": {"a": 5.029, "c": 23.969}, "sites": [["Ca", "3a", 0, 0, 0], ["Cu", "3b", 0, 0, 0.5], ["Cu", "6c", 0, 0, 0.3337], ["Cu", "18h", 0.1649, 0.8351, 0.249], ["In", "6c", 0, 0, 0.1406]], "relaxed_in": "r²SCAN", "starting_structure": "a calculated one from the Alexandria database"}, "values": {"mean_charges_e": {"Ca": 1.39, "Cu": -0.23, "In": 0.32}, "charges_of_unlike_sites_e": {"Cu1": -0.18, "Cu2": -0.26, "Cu3": -0.22}, "mean_basin_volumes_Å3": {"Ca": 12.7, "Cu": 13.8, "In": 18.8}}, "ground_state": {"method": "r²SCAN", "program": "our DFT code", "energy_above_hull_meV_per_atom": 51, "magnetic_order": "none"}, "notes_on_the_results": {"notes": ["The remaining notes are on the crystal's structure and ground state.", "Another structure of this formula, one from Alexandria in space group P4/mbm, lies 17 meV per atom below the crystal."]}, "run_times": {"this_property": ["Our DFT code, r²SCAN single point with Bader charges (12 atoms, 500 k-points): 36 s on 4 vCPUs (AMD EPYC)."]}}